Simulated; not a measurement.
{"formula": "Zr3Rh2Ir", "space_group": "Cmmm", "property": "Mössbauer parameters", "of": {"nucleus": "193Ir"}, "method": {"name": "r²SCAN", "program": "dft", "known_error": "These runs use's own PAW data, which differ from the ground state's."}, "notes": ["Spin–orbit coupling is left out, which can move the gradients at and beside Ir. In our tests it moved some heavy elements' by next to nothing, and Bi's in Bi₂Se₃ by over half."], "structure": {"cell": {"a": 4.613, "b": 13.868, "c": 3.325}, "sites": [["Zr", "2a", 0, 0, 0], ["Zr", "4i", 0, 0.3344, 0], ["Rh", "4j", 0, 0.1696, 0.5], ["Ir", "2c", 0.5, 0, 0.5]], "relaxed_in": "r²SCAN", "starting_structure": "a calculated one from the Alexandria database"}, "values": {"sites": {"Ir": {"isomer_shift_mm_per_s": 2.04, "quadrupole_splitting_mm_per_s": -0.2, "Vzz_1e21_V_per_m2": -1.2, "asymmetry": 0.8, "Vzz_axis": "along a"}}}, "ground_state": {"method": "r²SCAN", "program": "dft", "energy_above_hull_meV_per_atom": 95, "magnetic_order": "none"}, "notes_on_the_results": {"notes": ["The parameters are for atoms at rest. Velocities are for the γ ray of 73 keV. The splitting has the sign of eQVzz, for the ground level's tabulated quadrupole moment Q of +751 mb (Stone, IAEA, INDC(NDS)-0833, 2021).", "At Ir, a coarser mesh of k-points changes the quadrupole splitting by 0.04 mm/s.", "By Löwdin's projections in the DFT code, Ir's d orbitals hold 8.03 electrons, and dxy + dx²−y² − (dxz + dyz)/2 − dz² is +0.02, with z along the axis of Vzz. These counts move charge from anions to cations, so they compare only between sites with like neighbours, and to about 0.03 electron. A positive imbalance makes Vzz more positive, but uneven p orbitals, which aren't counted, often outweigh it.", "The isomer shift is against Ir metal, from the density at the nucleus by a straight line that is fitted to the measured shifts of 7 sites. So few sites make the known error itself unsure, and five of them are complex ions, which we calculated in salts of our own choice."]}, "run_times": {"this_property": ["r²SCAN single point with electric field gradients (6 atoms, 3,900 k-points): 51 s on 4 vCPUs (Intel Xeon).", "r²SCAN single point with electric field gradients on a coarser k-mesh as a check (6 atoms, 1,800 k-points): 28 s on 4 vCPUs (Intel Xeon).", "r²SCAN single point (6 atoms, 864 k-points): 17 s on 4 vCPUs (AMD EPYC).", "Together these used 6.4 vCPU-minutes."]}}